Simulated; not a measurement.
{"formula": "In2Te3", "space_group": "Imm2", "property": "the band gap in LAK, TASK, mTASK or HLE17, semilocal stand-ins for a hybrid", "method": {"name": "a meta-GGA made for gaps, starting from the crystal as relaxed in r²SCAN+rVV10", "program": "VASP 6.6.1", "settings": {"functional": "TASK"}, "run_in": "TASK", "in_general": "Each meta-GGA is self-consistent on the ground state's structure and magnetic order, without spin–orbit coupling. In our tests against measured gaps, mean errors for s–p semiconductors and wide-gap insulators were: TASK +0.1 and −0.5 eV, mTASK +0.4 and +0.5, LAK −0.2 and −2.4, HLE17 −0.3 and −1.7, and r²SCAN −0.6 and −2.5. All were low for oxides with empty d shells, and TASK averaged −0.7 in oxides and fluorides. VASP gives the levels, and our own scripts find the band edges. Any check in GPAW calls Libxc through a wrapper of our own for LAK and HLE17, and makes some of its PAW files afresh.", "caveats": ["The real crystal is zinc blende with a third of its In sites empty, at random or in a large superstructure. This is a small ordered model of it, in Imm2."]}, "values": {"band_gap_in_TASK_in_eV": 1.14, "excess_of_the_least_direct_gap_over_the_band_gap_in_TASK_in_eV": 0.06}, "structure": {"cell": {"a": 4.377, "b": 13.18, "c": 6.246}, "sites": [["In", "4d", 0, 0.16, 0], ["Te", "2a", 0, 0, 0.2784], ["Te", "4d", 0, 0.3502, 0.2086]], "relaxed_in": "r²SCAN+rVV10", "starting_structure": "a calculated one from the Materials Project"}, "notes_on_the_results": {"notes": ["Band gap in TASK, by VASP, on the structure that r²SCAN+rVV10 gave: 1.14 eV, indirect, from the zone-boundary point k = (0, 1, 0) to Γ. The least direct gap is 1.20 eV, at Γ. Here k is in the reciprocal axes of the conventional cell.", "Band gap in r²SCAN+rVV10 itself, by our DFT code in the ground state: 0.56 eV, indirect, from the zone-boundary point k = (0, 1, 0) to Γ."]}, "run_times": {"this_calculation": ["VASP, TASK ground state and band-edge search (5 atoms, 120 k-points): 2.3 min on 16 vCPUs (AMD EPYC)."]}}